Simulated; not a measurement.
{"formula": "Na2CuF6", "space_group": "P2_1/c", "property": "altermagnetism and spin splitting", "method": {"name": "r²SCAN", "program": "dft", "known_error": "Its classing of a given order agreed with a second analysis for all 137 antiferromagnets in our tests, and r²SCAN overstated the largest splitting by 40% in the one metal that we set against photoemission (Yang et al., arXiv:2405.12575)."}, "notes": ["These values belong to the calculated collinear order, which may well not be the real one, and another order would have others.", "In the calculated order, spins are opposed in all of the Cu–Cu pairs at 5.14 Å and in none at 5.47 Å. The real crystal's pattern can be another.", "The remaining notes are on the crystal's structure and ground state.", "r²SCAN can choose the wrong magnetic order, or give one to a crystal that really has none."], "caution": "Some of these results are doubtful; see the notes after them.", "structure": {"cell": {"a": 5.473, "b": 5.721, "c": 8.551, "beta": 121.49}, "sites": [["Na", "4e", 0.307, 0.0834, 0.7643], ["Cu", "2a", 0, 0, 0], ["F", "4e", 0.0939, 0.0477, 0.2282], ["F", "4e", 0.2109, 0.7363, 0.0667], ["F", "4e", 0.3302, 0.1711, 0.0485]], "relaxed_in": "r²SCAN", "starting_structure": "a calculated one from the Alexandria database"}, "values": {"is_altermagnet": true, "largest_spin_moment_within_a_sphere_μB": 0.54, "wave_type": "d", "mean_splitting_in_the_top_1_eV_of_filled_states_eV": 0.009, "mean_splitting_in_the_bottom_1_eV_of_empty_states_eV": 0.001, "largest_splitting_in_those_filled_states_eV": 0.086, "is_clearly_below_other_sorts_of_order": false, "best_other_order_less_best_altermagnet_meV_per_magnetic_atom": 0.0}, "ground_state": {"method": "r²SCAN", "program": "dft", "energy_above_hull_meV_per_atom": 11, "magnetic_order": "antiferromagnetic", "kind_of_order_is_decided_in_this_method": false}, "notes_on_the_results": {"notes": ["It is an altermagnet, of d-wave type. No translation or inversion takes one spin's atoms to the other's, but a twofold screw rotation does. So the two spins' bands are split, with a sign that changes across two surfaces through Γ. Of the orders that were searched, the best that isn't an altermagnet lies within 1 meV per Cu of it, which is too close to rank. That compares the best order of each sort on the structure and k-points of the search's rougher runs, and so leaves out what each gains by relaxing. An order that alternates from cell to cell is no altermagnet. For each of the 7 distinct ways to double the cell, the one that is most like this order was also run, with no atom moved from this order's own relaxed structure. The lowest of those, which alternates across the (100) planes, lies within 1 meV per Cu of it, which is too close to rank. The energy that is given for the best other order counts the lowest of the doubled cells too.", "The splittings leave out spin–orbit coupling, and are between each band and the same band of the other spin at its k-point. A mean splitting is over a mesh of 1,009 k-points that is skewed to keep off the planes where symmetry allows no splitting. The largest splitting found in the top 1 eV of the filled states is 0.086 eV, between −1.07 and −0.99 eV from the valence top, at a point near k = (0.14, 0.17, −0.38). Bands are paired in order of energy, which understates a splitting where they cross. Here k is in the reciprocal axes of the conventional cell.", "The remaining notes are on the crystal's structure and ground state.", "Learned potentials relaxed some other structures of this formula and put them higher, and DFT didn't calculate them, so one may still be lower.", "The magnetic order is undecided, since the lowest states are too close to rank with confidence.", "The gap depends on the order: in r²SCAN and on the same k-points, another state, with a net moment of 1.0 μB per formula unit, has a gap that is 0.09 eV narrower.", "Without a U, the gap in r²SCAN of a compound with moments on an open d shell can be several times too narrow."]}, "run_times": {"this_property": ["r²SCAN single point with band energies (18 atoms, 168 k-points, bands at 504 k-points, spin-polarised): 65 s on 16 vCPUs (Intel Xeon).", "r²SCAN single point, 8 runs (spin-polarised): from 13 s (18 atoms, 96 k-points) to 35 s (36 atoms, 48 k-points) on 16 vCPUs (Intel Xeon), summing to 3.2 min.", "Together these used 68 vCPU-minutes."]}}